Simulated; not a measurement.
{"material": "amorphous Si₂₈Sr₂₆Al₂₃Zr₂₃ oxide", "nominal_atomic_percent": {"Al": 8.76, "O": 61.9, "Si": 10.67, "Sr": 9.9, "Zr": 8.76}, "how_its_cells_were_made": "The learned potential PET-MAD-S 1.6 cooled 6 melts of about 100 atoms (starting temperature 3800 to 4400 K) at 84 to 97 K/ps, with its pressure corrected to DFT's, to 45% of their starting temperature, and then to 300 K in a few ps. VASP, in r²SCAN+rVV10 without spin, then relaxed each glass's atoms and volume at 0 K. Springs kept the hot anions from pairing. So fast a quench leaves more disorder than a real glass has, and the composition may really crystallise or unmix.", "cell": "Number 5 of 6. One cell's values scatter about the glass's.", "atoms_in_the_cell": {"Al": 8, "O": 62, "Si": 11, "Sr": 10, "Zr": 9}, "structure": {"method": "A learned potential's quench, last relaxed in r²SCAN+rVV10 by our DFT code.", "cubic_cell_side_angstrom": 11.338, "positions_angstrom": {"Al": [[0.48, 1.79, 2.54], [11.02, 6.99, 8.07], [9.3, 1.71, 0.36], [4.86, 3.21, 9.27], [7.13, 10.95, 11.01], [8.67, 3.73, 2.48], [11.02, 7.65, 4.88], [2.28, 8.63, 3.37]], "O": [[1.38, 8.17, 10.67], [1.78, 10.07, 2.57], [7.08, 3.0, 2.63], [5.73, 10.51, 8.22], [7.38, 7.8, 5.09], [7.57, 1.04, 7.9], [8.03, 0.56, 0.88], [10.47, 5.39, 8.43], [3.45, 2.93, 5.65], [7.05, 10.21, 2.64], [2.13, 1.33, 2.01], [10.74, 6.75, 0.55], [4.4, 3.89, 10.92], [10.66, 7.78, 6.57], [1.48, 6.91, 8.3], [2.66, 0.51, 4.77], [10.68, 9.42, 0.37], [0.81, 3.56, 1.98], [10.85, 0.77, 3.74], [6.5, 9.35, 0.2], [1.17, 2.5, 4.27], [6.74, 8.01, 7.75], [11.33, 2.68, 8.69], [10.35, 7.88, 9.5], [2.22, 5.34, 4.14], [5.71, 0.49, 10.63], [10.01, 1.87, 6.1], [3.93, 9.29, 3.72], [10.06, 8.48, 3.64], [8.95, 1.81, 9.95], [4.69, 6.05, 3.75], [1.31, 8.28, 4.74], [10.82, 1.14, 1.08], [9.22, 3.36, 0.88], [9.83, 3.19, 3.76], [3.3, 10.18, 7.04], [4.3, 7.41, 6.1], [4.77, 1.41, 1.6], [5.56, 6.32, 10.9], [4.55, 4.93, 8.7], [5.82, 9.53, 5.83], [3.84, 2.17, 8.38], [8.36, 8.19, 1.42], [10.78, 6.13, 3.91], [3.64, 8.24, 9.3], [5.9, 7.81, 2.29], [8.54, 3.46, 7.88], [0.46, 4.49, 6.0], [8.04, 10.41, 9.57], [3.49, 4.7, 1.88], [2.7, 7.21, 2.37], [2.92, 6.12, 10.49], [1.68, 3.3, 10.56], [8.42, 5.46, 2.46], [6.53, 2.95, 9.48], [5.23, 0.58, 4.0], [1.03, 0.11, 9.23], [8.33, 0.99, 4.09], [1.52, 1.5, 6.84], [3.16, 1.33, 10.86], [3.85, 10.54, 0.86], [8.15, 10.01, 6.96]], "Si": [[7.86, 2.39, 8.84], [6.94, 8.9, 1.73], [7.29, 10.79, 8.17], [9.73, 1.68, 4.53], [4.43, 0.59, 0.22], [4.4, 5.42, 10.25], [2.32, 7.36, 9.58], [11.07, 8.09, 10.96], [2.2, 1.97, 5.42], [7.2, 8.76, 6.37], [3.26, 5.82, 3.02]], "Sr": [[4.14, 8.21, 0.54], [10.22, 0.43, 8.28], [6.01, 5.08, 1.8], [4.76, 0.76, 6.43], [1.31, 10.85, 0.26], [3.16, 5.22, 6.46], [10.93, 4.39, 10.75], [1.27, 10.33, 6.09], [9.68, 10.46, 2.39], [7.7, 7.71, 9.91]], "Zr": [[10.47, 3.71, 7.3], [1.91, 1.82, 8.97], [4.56, 8.86, 7.53], [0.48, 4.4, 4.01], [2.68, 3.05, 0.87], [9.68, 6.97, 2.34], [3.48, 11.31, 2.97], [5.35, 7.97, 4.43], [6.71, 1.02, 2.84]]}}, "density": {"method": "The volume that VASP's r²SCAN+rVV10 gave after the learned potential's quench.", "known_error": "It was 4% from the measured density (root mean square) in 45 oxide glasses and dense films.", "g_per_cm3": 3.66}, "thermal_conductivity": {"method": "Calculated by the harmonic theory of Allen and Feldman, in r²SCAN+rVV10 without spin, by our plane-wave PAW DFT code. That relaxed the cell's atoms again at its volume, to 0.003 eV/Å, and found its force constants by perturbation theory, at 500 eV and Γ. They were interpolated to 4×4×4 wavevectors, with the long-ranged forces of the Born charges. A mode's diffusivity sums its couplings to the others by the heat flux, and we gave that sum's delta function a Gaussian's standard deviation of 1.2 meV, which is four spacings of the lower half of the modes. The modes have Bose–Einstein statistics, and the structure is frozen at every temperature. Anharmonicity, the long free paths of sound waves, any electrons' heat and a film's interfaces are left out.", "known_error": "It usually reads low, and it failed its check on films. For about 55 bulk oxide glasses at room temperature, it gave a median 0.8 of the measured value, and 0.65 to 1.1 for eight in ten. About a quarter of those were measured as diffusivities, which we multiplied by our own heat capacities. For 19 oxide and nitride films the median was 0.8 too, but that range was 0.5 to 1.6, and it predicted the changes between one laboratory's films no better than assuming none. In–Zn and In–Ga–Zn oxides read 0.45 to 0.75, and no oxide of Hf or Zr could be checked. Other temperatures are nearly unchecked, and the cold values can be much lower still, as Si₃N₄'s was at 100 K.", "at_300_k_w_per_m_k": 0.652, "along_x_y_and_z_at_300_k_w_per_m_k": [0.643, 0.612, 0.703], "by_temperature_w_per_m_k": {"100 K": 0.363, "150 K": 0.479, "200 K": 0.557, "250 K": 0.612, "300 K": 0.652, "400 K": 0.705, "500 K": 0.736, "600 K": 0.756}}, "dielectric_response": {"method": "Perturbation theory in r²SCAN+rVV10 by our DFT code, on a shifted 2×2×2 mesh, with the ions' part from the harmonic modes at Γ. One soft mode can dominate that part in a cell.", "known_error": "These weren't themselves checked against measurements. In 356 oxide cells both constants were a median 2% above those of a method in VASP, whose static constant erred by about 25% against measured oxides. That one was 1.6 to 1.8 times too high for five of nine films with much La or Zr, and only 0.4 to 0.6 of the four highest measured constants, those of Nb₂O₅, SrTa₂O₆, LaLuO₃ and a bismuth borate.", "electronic_dielectric_constant": 2.94, "static_dielectric_constant": 10.8, "mean_born_charges_e": {"Al": 2.65, "O": -1.95, "Si": 3.09, "Sr": 2.48, "Zr": 4.53}}, "run_times": ["r²SCAN+rVV10 relaxation, perturbation theory with a field and Allen–Feldman sums in our DFT code (100 atoms): 459 s on 16 vCPUs (AMD EPYC)."]}